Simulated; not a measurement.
{"property": "adsorption energy", "adsorbate": "N2H4", "adsorbate_name": "hydrazine", "adsorbate_formula": "H4N2", "surface": "dried amorphous SiO₂, with strained, exposed Si and 1.4 free OH per nm²", "series": ["Adsorption of N2H4 on amorphous SiO₂, changing how the surface is ended"], "definition": "The energy of the slab with one adsorbate, less those of the relaxed clean slab and the free adsorbate, so that a negative one means binding. It has no zero-point, thermal or spin–orbit term.", "method": "Plane-wave PAW DFT, with a dipole correction and Gaussian smearing of 0.01 eV, extrapolated to none. r²SCAN+rVV10 relaxed the slabs at a cutoff of 570 eV with the Γ point. rev-vdW-DF2, RPBE-D3, HSE06-D3 and ωB97M-V are self-consistent single points on those structures, at 510 eV (570 for ωB97M-V). D3 is the dftd3 library's, with zero damping for RPBE and Becke–Johnson damping for HSE06. The free adsorbate is in a box, at Γ. The DFT code's cutoffs are the middle of a smooth edge, and its single points have its search for lower electronic states. The slab's runs have no spin, and that with the adsorbate was tested for a magnetic state.", "slab": "The slab was cut from a glass that the learned potential PET-MAD-S 1.6 quenched from the melt, and that r²SCAN+rVV10 relaxed to zero stress. Its lower part is held, and the cut bonds there are capped with H or OH. That potential chose which silanols to condense, and annealed the top, and r²SCAN+rVV10 then chose among several forms. Its cell has 58 O, 29 Si and 8 H, and one adsorbate on one side, which is 0.69 per nm².", "search": "The learned potential PET-MAD with D3 proposed poses from 80 starts and 48 further moves. DFT took a few steps in 10 trials, and went on to relax 4. The search was for the whole molecule, and didn't look for its reactions, whose products may lie much lower. Starts were put in contact, so a barrier may lie between the gas and a structure here.", "known_errors": "Against 14 measured energies of small molecules on hydroxylated silica, r²SCAN+rVV10 failed our check. It missed them by 0.51 eV on average (95% of their mean), mostly binding too strongly, and changes between like cases by 0.30 eV (326%). The other methods' errors in the energies were 83% in rev-vdW-DF2, 78% in RPBE-D3, 101% in HSE06-D3 and 93% in ωB97M-V. All but one of those cases set a powder against the best site of a small patch of glass, which has deep hollows and strained Si. They leave out additions across a Si–O bond, by a rule made after the first results. On quartz, the one crystal, r²SCAN+rVV10's error was 5%. In 76 adsorptions of molecules on silicon and, less often, its oxide and nitride, mostly weak ones, the mean differences from our values corrected to CCSD(T) were 8% (0.05 eV) for r²SCAN+rVV10, 10% for rev-vdW-DF2, 12% for ωB97M-V, 15% for RPBE-D3 and 17% for HSE06-D3. In 70 random cases, two searches that were at least as thorough as this one differed by over 0.05 eV in five (by up to 1.2 eV, or about 50%), and in a sixth only one of them found a minimum with the molecule whole. So a lower structure is missed in a few per cent or more. In 25 cases, 1.3 to 2 times the area moved the energy by 0.02 eV on average (1%), and 0.19 at most. In 27 cases on nine crystalline faces, a slab half as thick again moved it by 0.01 eV on average (1%) and 0.08 at most, but on rutile TiO₂(110) the thickness moved it by up to 0.3 eV (12%). ", "notes": ["This is one patch of 1.5 nm² of one glass, whose sites differ from each other and from other patches'. It has strained small rings, and hollows about 5 Å deep. Its two silanols are a vicinal pair, with no hydrogen bond. One top Si is strongly flattened, and may be unusually reactive.", "The energies here count from a higher, metastable form."], "in_r²SCAN+rVV10": {"geometry": {"about": "A bond here is a distance within 0.4 Å of the sum of two covalent radii, or 0.3 Å with H.", "binding": "1 of its N is bonded to 1 Si of the surface.", "bonds_to_the_surface": {"adsorbate N (which had bonds to 2 H and 1 N) to surface Si (which had bonds to 4 O)": {"ang": [1.9], "bond_index_ICOBI": [0.51]}}, "height_of_its_lowest_N_over_the_outermost_O_ang": 0.39, "its_most_changed_bonds_free_and_adsorbed_ang": {"N–N": [[1.434, 1.464]], "N–H": [[1.011, 1.021], [1.011, 1.018], [1.015, 1.019], [1.015, 1.018]]}, "angles_free_and_adsorbed_deg": {"at its bonded N": [[107.2, 107.5, 111.8], [105.9, 107.1, 107.4]]}, "largest_move_in_the_slab_but_for_H_ang": {"O": 0.41}, "shortest_distance_to_its_periodic_images_ang": 9.24}, "parts_of_the_energy_eV": {"straining_the_slab": 0.93, "straining_the_adsorbate": 0.14, "joining_the_two_in_those_shapes": -2.88}, "rVV10's_term_within_the_whole_eV": -0.18, "bader_charges_e": {"net_on_the_adsorbate's_atoms": 0.07, "at_its_closest_bonds_before_and_after": {"adsorbate N (which had bonds to 2 H and 1 N)": [-0.69, -0.94], "surface Si (which had bonds to 4 O)": [3.31, 3.31]}}, "dipole_of_the_free_adsorbate_debye": 1.91, "shift_of_the_vacuum_level_on_adsorption_eV": -0.71, "vibrations": {"about": "Harmonic and unscaled. The slab is fixed but for atoms bonded to the adsorbate (unless 6.5 or more times as heavy as their partner), so some modes are partly the slab's. The zero-point change is with all of it fixed. The adsorbed list has only modes with over 12% of their kinetic energy on the adsorbate. Modes against the surface are rough, and those under 100 cm⁻¹ aren't listed.", "free_per_cm": [3555, 3549, 3451, 3439, 1686, 1671, 1332, 1302, 1119, 990, 799, 427], "adsorbed_per_cm": [3519, 3490, 3444, 3419, 1679, 1617, 1490, 1309, 1168, 1164, 948, 796, 643, 569, 387, 286, 237, 209], "change_of_zero_point_energy_on_adsorption_eV": 0.13}, "other_relaxed_structures": [{"binding": "No atom of it is within bonding distance of the surface. It donates 1 hydrogen bond and accepts 1 hydrogen bond.", "energy_from_the_same_zero_eV": -0.93}], "structure": {"about": "In Å, from the slab's nearest atom, with z along the outward normal.", "cell_ang": [[12.048, 0.0, 0.0], [-0.184, 12.041, 0.0], [0.0, 0.0, 27.0]], "adsorbate": ["N 1.77 0.98 1.99", "N 0.79 -0.07 1.72", "H 2.44 0.90 1.23", "H 1.27 1.84 1.78", "H 0.07 0.03 2.44", "H 1.25 -0.96 1.88"], "nearest_atoms_of_the_slab": ["Si 0.00 0.00 0.00", "O 0.98 -1.39 -0.43", "O -0.72 1.48 0.54", "O 1.02 0.97 -0.94", "O -1.51 -0.84 0.16", "O 2.59 4.67 1.49", "O 3.17 -0.67 -1.89", "Si 2.14 -1.86 -1.47", "H 3.48 4.82 1.83", "Si -2.07 2.28 0.22", "O -1.78 3.78 0.84"]}}, "orbital_levels_from_the_vacuum_eV": {"about": "A thin slab's edges differ from a thick crystal's, and may be those of either face. An empty level within 1.2 eV of the vacuum is left out.", "r²SCAN+rVV10": {"clean_slab_over_the_whole_zone": {"highest_filled": -8.0, "lowest_empty": -2.19}, "free_adsorbate": {"highest_filled": -6.03}, "with_the_adsorbate_on_the_mesh": {"highest_filled": -6.95, "lowest_empty": -1.54, "shares_of_those_on_the_adsorbate": [0.05, 0.12]}}, "HSE06": {"clean_slab_over_the_whole_zone": {"highest_filled": -8.93, "lowest_empty": -2.01}, "free_adsorbate": {"highest_filled": -6.9}, "with_the_adsorbate_on_the_mesh": {"highest_filled": -7.84, "lowest_empty": -1.41, "shares_of_those_on_the_adsorbate": [0.08, 0.19]}}}, "runs_below": "They are those on the slab with its adsorbate, and any that ran out of memory. The references' had like inputs, and are left out with their warnings. The first steps were stopped after six on purpose, which the DFT code can call a failure.", "run_times": ["search for poses with the learned potential PET-MAD-S 1.6.0 and D3 (101 atoms): 1,263 s on 16 vCPUs (AMD EPYC).", "r²SCAN+rVV10 first steps from several poses in the DFT code, 3 runs (101 atoms): 78 to 472 s each on 8 vCPUs (AMD EPYC, Intel Xeon).", "r²SCAN+rVV10 relaxation, 4 runs (101 atoms): 70 to 129 s each on 8 vCPUs (AMD EPYC, Intel Xeon).", "r²SCAN+rVV10 forces at displaced structures, for vibrations, in the DFT code (101 atoms): 1,567 s on 8 vCPUs (Intel Xeon).", "r²SCAN+rVV10 single point, 3 runs (101 atoms): 100 to 207 s each on 8 vCPUs (AMD EPYC, Intel Xeon).", "rev-vdW-DF2 and RPBE single points (101 atoms): 46 s on 8 vCPUs (Intel Xeon).", "HSE06 single point (101 atoms): 421 s on 8 vCPUs (Intel Xeon).", "ωB97M-V single point (101 atoms): 525 s on 8 vCPUs (AMD EPYC)."]}